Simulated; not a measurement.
{"formula": "Ag2WO4", "space_group": "Pnnm", "property": "the optical frequencies, with the atoms that move in each", "method": {"name": "lattice dynamics at Γ, starting from the crystal as relaxed in rVV10", "program": "VASP 6.6.1", "run_in": "rVV10", "as_run": ["VASP calculated the vibrations at Γ from displacements in rVV10, for the relaxed crystal."], "in_general": "The harmonic frequencies at the zone centre of the primitive cell are calculated in the ground state's own method and magnetic order, for a metal or an insulator. They leave out the longitudinal shift, anharmonicity and the rest of the zone, so they can't show that a crystal is stable. Against 15 or more crystals' measurements, r²SCAN's and HSE06's highest frequency was typically 2 or 3% off, more if soft. Our DFT code gives the force constants, or VASP the forces on displaced atoms, from which our own scripts take them. The scripts impose the crystal's symmetry and the acoustic sum rule, and find the modes."}, "notes": ["VASP calculated the vibrations at Γ from displacements in rVV10, for the relaxed crystal."], "caution": "Some of these results are doubtful; see the notes after them.", "structure": {"cell": {"a": 6.282, "b": 10.177, "c": 12.199}, "sites": [["Ag", "2a", 0, 0, 0], ["Ag", "2c", 0, 0.5, 0], ["Ag", "4e", 0, 0, 0.2766], ["Ag", "8h", 0.0164, 0.2472, 0.1453], ["W", "4f", 0, 0.5, 0.3551], ["W", "4g", 0.4814, 0.7226, 0], ["O", "4g", 0.3042, 0.3963, 0], ["O", "4g", 0.3383, 0.9169, 0], ["O", "8h", 0.1601, 0.6573, 0.3885], ["O", "8h", 0.1866, 0.424, 0.2616], ["O", "8h", 0.1891, 0.1735, 0.3857]], "relaxed_in": "rVV10", "starting_structure": "a calculated one from the Materials Project"}, "values": {"lowest_optical_vibration_at_Γ_in_cm⁻¹": -4, "highest_vibration_at_Γ_without_the_longitudinal_shift_in_cm⁻¹": 841}, "notes_on_the_results": {"notes": ["Optical vibrations at Γ in cm⁻¹, each with the element that has the largest share of its kinetic energy: 4i (58% Ag), 20 (62% Ag), 21 (44% W), 31 (42% Ag), 32 (92% Ag), 34 (89% Ag), 40 (94% Ag), 40 (98% Ag), 41 (51% W), 44 (92% Ag), 47 (86% Ag), 47 (60% W), 48 (91% Ag), 49 (58% Ag), 50 (95% Ag), 52 (61% Ag), 54 (85% Ag), 54 (90% Ag), 54 (53% Ag), 55 (62% Ag), 56 (83% Ag), 58 (78% Ag), 59 (83% Ag), 60 (49% W), 60 (92% Ag), 62 (83% Ag), 62 (59% Ag), 63 (44% Ag), 70 (72% Ag), 70 (90% Ag), 71 (71% Ag), 71 (97% Ag), 75 (93% Ag), 80 (85% Ag), 81 (89% Ag), 81 (73% Ag), 83 (91% Ag), 84 (90% Ag), 87 (93% Ag), 87 (92% Ag), 88 (88% Ag), 90 (72% Ag), 92 (91% Ag), 102 (66% Ag), 103 (50% Ag), 106 (54% Ag), 107 (58% Ag), 108 (70% Ag), 109 (60% Ag), 112 (70% Ag), 113 (48% Ag), 114 (77% W), 117 (72% W), 118 (58% W), 121 (82% Ag), 124 (85% Ag), 124 (52% W), 125 (63% O), 139 (70% O), 150 (45% Ag), 151 (50% Ag), 157 (51% O), 157 (50% O), 158 (46% Ag), 160 (51% Ag), 161 (88% O), 162 (85% O), 170 (50% O), 175 (49% O), 175 (79% W), 178 (80% W), 181 (41% Ag), 184 (50% O), 184 (58% O), 188 (43% Ag), 197 (65% W), 199 (60% W), 203 (80% O), 206 (80% O), 207 (85% O), 208 (88% O), 209 (85% O), 217 (90% O), 226 (83% O), 230 (70% O), 230 (77% O), 234 (74% O), 237 (96% O), 252 (92% O), 254 (89% O), 258 (96% O), 270 (83% O), 276 (85% O), 276 (93% O), 278 (99% O), 282 (96% O), 291 (98% O), 309 (87% O), 310 (85% O), 317 (93% O), 322 (92% O), 323 (94% O), 324 (92% O), 325 (91% O), 332 (91% O), 333 (93% O), 333 (96% O), 336 (95% O), 343 (87% O), 343 (92% O), 345 (99% O), 345 (98% O), 349 (91% O), 358 (99% O), 365 (93% O), 365 (86% O), 370 (93% O), 371 (95% O), 372 (83% O), 375 (91% O), 385 (88% O), 385 (89% O), 391 (94% O), 410 (99% O), 412 (97% O), 417 (96% O), 417 (95% O), 452 (99% O), 454 (99% O), 454 (100% O), 456 (100% O), 479 (99% O), 481 (99% O), 516 (96% O), 518 (96% O), 523 (97% O), 537 (97% O), 559 (94% O), 563 (94% O), 599 (96% O), 605 (94% O), 624 (96% O), 624 (95% O), 635 (96% O), 657 (96% O), 703 (92% O), 707 (92% O), 708 (91% O), 732 (91% O), 739 (91% O), 739 (92% O), 743 (92% O), 750 (91% O), 756 (92% O), 764 (92% O), 768 (91% O), 770 (91% O), 817 (98% O), 820 (98% O), 822 (97% O), 829 (97% O), 837 (97% O), 838 (97% O), 839 (97% O), 841 (97% O). In a polar crystal these are the transverse frequencies.", "The lowest frequency is too near zero to tell whether the crystal would distort, since for such a vibration a real one under 20 cm⁻¹ can't be told from an imaginary one.", "By site, the lowest vibration's kinetic energy is 42% Ag3, 16% Ag4 and 15% O4.", "With an imaginary vibration, no element's frequency in step with its copies is given, nor the root mean square of all."], "on_the_method": {"caveats": ["The lowest frequency is too near zero to tell whether the crystal would distort, since for such a vibration a real one under 20 cm⁻¹ can't be told from an imaginary one."]}}, "run_times": {"this_calculation": ["VASP, rVV10 forces in one displaced cell for Γ phonons, 90 runs (56 atoms, 45 k-points): 59 min to 2.5 h each on 16 vCPUs, summing to 149 h."]}}